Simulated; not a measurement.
{"formula": "Zr7P4", "space_group": "C2/m", "property": "Bader charges", "method": {"name": "r²SCAN, with Bader's analysis of the density", "program": "our DFT code", "known_error": "In our tests on over 100 crystals, our DFT code's and VASP's mean charges of an element differed by 0.01 e in the median, and by about 0.3 e at most, in perchlorates, where our DFT code's match a calculation with all the electrons."}, "notes": ["Sites are numbered by element in the order of the structure's list, and are given only where an element's atoms differ by 0.05 e or more.", "A Bader charge is not an oxidation state: in a salt it's usually smaller, and in an alloy it also counts how the atoms share the space.", "Our own script averages the atoms' charges, and gives any maximum of the density on a bond between two like atoms of a non-metal or metalloid to those atoms.", "Electrons between the atoms, as in an electride, count as an atom's unless the density has a maximum there."], "values": {"mean_charges_e": {"Zr": 1.11, "P": -1.95}, "charges_of_unlike_sites_e": {"Zr1": 0.89, "Zr2": 0.87, "Zr3": 1.26, "Zr4": 1.22, "Zr5": 0.88, "Zr6": 1.28, "Zr7": 1.23, "Zr8": 1.04, "P1": -1.9, "P2": -2.0, "P3": -1.92, "P4": -1.96}, "mean_basin_volumes_Å3": {"Zr": 16.4, "P": 22.8}}, "structure": {"cell": {"a": 15.841, "b": 3.627, "c": 14.821, "beta": 104.94}, "sites": [["Zr", "2a", 0, 0, 0], ["Zr", "2d", 0, 0.5, 0.5], ["Zr", "4i", 0.0042, 0, 0.6669], ["Zr", "4i", 0.1767, 0, 0.5421], ["Zr", "4i", 0.1951, 0, 0.3102], ["Zr", "4i", 0.2046, 0, 0.7964], ["Zr", "4i", 0.3402, 0, 0.03], ["Zr", "4i", 0.4315, 0, 0.8334], ["P", "4i", 0.0628, 0, 0.8526], ["P", "4i", 0.1777, 0, 0.1112], ["P", "4i", 0.3693, 0, 0.3406], ["P", "4i", 0.3741, 0, 0.6008]], "relaxed_in": "r²SCAN", "starting_structure": "a calculated one from the Materials Project"}, "ground_state": {"method": "r²SCAN", "program": "our DFT code", "energy_above_hull_meV_per_atom": 0, "magnetic_order": "none"}, "run_times": {"this_property": ["Our DFT code, r²SCAN single point with Bader charges (22 atoms, 225 k-points): 16 s on 16 vCPUs (AMD EPYC)."]}}